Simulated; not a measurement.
{"formula": "Sr2MnInSe5", "space_group": "Cmc2_1", "property": "orbital make-up of the electronic states", "method": {"name": "r²SCAN+rVV10, with Löwdin's projections of the states", "program": "our DFT code", "known_error": "In our tests on 61 crystals, our DFT code and VASP agreed within 0.05 eV on a centre and 1 point on a share nine times in ten, but another choice of orbitals often changes a share by 10 to 60% of itself, and typically moves a centre by 0.1 eV, or by 0.3 for an early metal's d and 0.7 for a metal's p."}, "notes": ["Our DFT code projects the states on free atoms' orbitals, made orthogonal by Löwdin's method, and our own script averages over energy, so counts and shares are approximate.", "A shell's centre is the mean energy of the middle 80% of its filled states, over all its element's atoms, and its marks are the means around their 10% and 90% points. Its count includes its share of the bonds, so a formally empty shell has one too.", "Energies are from the Fermi level, and states are counted down to −12 eV, or −17 for In 5s, In 5p and Se 4p. A shell may have gaps between its marks, so its centre is a mean and needn't be a level. Weight in a distant band can pull a mark far out, and the centre too.", "Densities of states are of both spins, and are converged to about 5%, except beside narrow peaks and in dips. Those at the Fermi level are averaged over about 0.1 eV, so beside a steep edge they take in its tail.", "The rest of the states lies in shells that aren't named, such as most elements' outer s, or in no orbital, as between the atoms. Most metals' empty p shells aren't projected on, so their neighbours' counts and shares take in part of that weight.", "The empty d shell of Sr is projected on for the shares, and not for the counts.", "The d shell of Sr is wide enough to take in part of the neighbours' states, so its weight at the Fermi level can be too high.", "These states are calculated without spin–orbit coupling, which would split In 5p and Se 4p.", "The remaining notes are on the crystal's structure and ground state.", "Without a U, r²SCAN+rVV10 can turn an insulating sulfide or selenide with moments into a metal, as r²SCAN did GaV₄S₈ in our tests, though most such metals had no gap in HSE06 either.", "r²SCAN+rVV10 can give a metal moments that are too large, or that the real one lacks, and can choose the wrong order."], "values": {"filled_shells": {"Mn 3d": {"electrons_per_atom": 5.3, "centre_eV": -3.2, "lower_mark_eV": -4.0, "upper_mark_eV": -1.4}, "In 5s": {"electrons_per_atom": 1.0, "centre_eV": -6.58, "lower_mark_eV": -13.1, "upper_mark_eV": -4.0}, "In 5p": {"electrons_per_atom": 1.6, "centre_eV": null, "lower_mark_eV": null, "upper_mark_eV": -1.8}, "Se 4p": {"electrons_per_atom": 4.9, "centre_eV": -2.29, "lower_mark_eV": -4.3, "upper_mark_eV": -0.9}}, "states_at_the_fermi_level_per_eV_per_atom": 0.25, "mean_states_per_eV_per_atom_in_ranges_from_the_fermi_level": {"−1.5 to 0 eV": 0.6, "−0.3 to 0 eV": 0.31, "0 to 0.3 eV": 0.15, "0 to 1.5 eV": 0.074}, "shares_at_the_fermi_level_percent": {"Se 4p": 74, "Mn 3d": 18, "Sr 4d": 4, "In 5p": 1, "the rest": 4}, "states_at_the_fermi_level_per_eV_per_atom_of_its_element": {"Sr 4d": 0.041, "Mn 3d": 0.41, "In 5s": 0.002, "In 5p": 0.014, "Se 4p": 0.34}}, "structure": {"cell": {"a": 4.059, "b": 18.279, "c": 12.868}, "sites": [["Sr", "4a", 0, 0.1042, 0], ["Sr", "4a", 0, 0.1299, 0.3535], ["Mn", "4a", 0, 0.228, 0.6268], ["In", "4a", 0, 0.4364, 0.2132], ["Se", "4a", 0, 0.059, 0.592], ["Se", "4a", 0, 0.2729, 0.9939], ["Se", "4a", 0, 0.2939, 0.2555], ["Se", "4a", 0, 0.3662, 0.669], ["Se", "4a", 0, 0.4975, 0.3881]], "relaxed_in": "r²SCAN+rVV10", "starting_structure": "a calculated one from the Alexandria database"}, "ground_state": {"method": "r²SCAN+rVV10", "program": "our DFT code", "energy_above_hull_meV_per_atom": 73, "magnetic_order": "ferromagnetic"}, "notes_on_the_results": {"notes": ["Part of In 5p lies far down, among the s bands, which pull its lower mark down to −12.8 eV, and can pull its centre too, which comes out at −5.78 eV, so neither is given as a value.", "Within 1.5 eV of the Fermi level the density of states, per eV and atom and averaged over about 0.1 eV, is highest (1.20) at the lower end of that range. Unaveraged, it is under 0.002, as in a gap or a very light band, from about +0.72 to +1.62 eV."]}, "run_times": {"this_property": ["Our DFT code, r²SCAN+rVV10 single point with density of states, 2 runs (18 atoms, 243 k-points, 1,445-point k-mesh for the density of states, spin-polarised): 15 to 16 min each on 16 vCPUs (AMD EPYC).", "Of these, the runs added for the analysis of the shells (methods run: r²SCAN+rVV10) used 4.3 vCPU-hours.", "Of these, the runs added for the analysis of the Fermi level (methods run: r²SCAN+rVV10) used 4.1 vCPU-hours.", "A calculation may also rest on runs that weren't added for it."]}}